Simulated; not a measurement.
{"formula": "Eu2Au3In4", "space_group": "P-62m", "property": "relaxed structure and formation energy", "method": {"name": "r²SCAN", "program": "our DFT code", "known_error": "On alloys and other crystals with few anions or none in our tests, it missed measured formation enthalpies by 0.05 eV per atom and volumes by 1.5% on average. Its competing phases and elements may have used any of our builds. Put on one zero, their energies agreed within 0.13 meV per atom in nine of ten, but about one magnetic run in fifty ended in another state."}, "notes": ["A learned potential took the relaxation's first steps, and DFT finished it. No distortion of lower symmetry was looked for, except any that an order of spins or orbitals brings, so the crystal may be unstable against one.", "The values with spin–orbit coupling rest on a further run, with no atom moved and the spins started along c. All the others leave it out. In our tests on six compounds, our DFT code and VASP differed by 0.01 eV per atom on average in the coupling's effect on the formation energy.", "The hull is built from a list of measured and predicted phases of these elements, in the same method. Most of those were relaxed by a learned potential and then loosely by DFT, which in a few left the potential's cell as it was.", "In our tests the cohesive energies of 22 transition metals missed by 0.4 eV per atom on average, and a compound carries its elements' errors in proportion.", "The states at the Fermi level are averaged over about 0.1 eV.", "A label such as Eu1 counts that element's sites, in the structure's order.", "The formation energy is relative to distorted bcc Eu (antiferromagnetic in r²SCAN), fcc Au and tetragonal In.", "Our list of phases has no other structure of this formula, so none was compared.", "r²SCAN puts Eu's filled 4f levels too high, which narrows the gap of a compound of divalent Eu or closes it, and its volume can be 5% too small.", "r²SCAN can choose the wrong magnetic order in a metal."], "caution": "Some of these results are doubtful; see the notes after them.", "structure": {"cell": {"a": 14.924, "c": 4.564}, "sites": [["Eu", "2c", "1/3", "2/3", 0], ["Eu", "3f", 0.4528, 0, 0], ["Eu", "3g", 0.8221, 0, 0.5], ["Au", "3f", 0.1796, 0, 0], ["Au", "3f", 0.6583, 0, 0], ["Au", "6k", 0.1709, 0.493, 0.5], ["In", "1a", 0, 0, 0], ["In", "3g", 0.2813, 0, 0.5], ["In", "6j", 0.1822, 0.3826, 0], ["In", "6k", 0.1233, 0.651, 0.5]], "relaxed_in": "r²SCAN", "before_relaxation": {"source": "a measured one from the Crystallography Open Database", "space_group": "P-62m", "cell": {"a": 14.897, "c": 4.549}, "sites": [["Eu", "2c", "1/3", "2/3", 0], ["Eu", "3f", 0.4522, 0, 0], ["Eu", "3g", 0.8195, 0, 0.5], ["Au", "3f", 0.1789, 0, 0], ["Au", "3f", 0.6569, 0, 0], ["Au", "6k", 0.1708, 0.4919, 0.5], ["In", "1a", 0, 0, 0], ["In", "3g", 0.2807, 0, 0.5], ["In", "6j", 0.1825, 0.3813, 0], ["In", "6k", 0.1238, 0.6503, 0.5]]}}, "values": {"formation_energy_eV_per_atom": -0.656, "energy_above_hull_meV_per_atom": 0, "cohesive_energy_eV_per_atom": 3.35, "band_gap_eV": 0.0, "states_at_fermi_level_per_eV_per_atom": 0.56, "unenhanced_sommerfeld_coefficient_mJ_per_K2_per_mol_of_atoms": 1.31, "density_g_per_cm3": 10.22, "volume_Å3_per_atom": 24.45, "magnetic_order": "antiferromagnetic", "kind_of_order_is_decided_in_this_method": false, "net_moment_μB_per_formula_unit": 0.0, "formation_energy_with_spin_orbit_eV_per_atom": -0.673, "band_gap_with_spin_orbit_eV": 0.0, "states_at_fermi_level_with_spin_orbit_per_eV_per_atom": 0.74, "dimensions_of_bonding": 3, "is_polar": false, "nearest_neighbours_Å": {"Au–In": 2.68, "Eu–Au": 3.07}, "neighbours": {"Eu1": "6 Au at 3.39 Å and 9 In (3 at 3.67 and 6 at 3.79 Å)", "Eu2": "5 Au (1 at 3.07 and 4 at 3.25 Å) and 8 In (2 at 3.37, 2 at 3.43 and 4 at 3.45 Å)", "Eu3": "6 Au (2 at 3.35 and 4 at 3.51 Å) and 10 In at 3.50 to 3.82 Å", "Au1": "5 In (1 at 2.68, 2 at 2.74 and 2 at 2.89 Å) and 4 Eu at 3.51 Å", "Au2": "6 In (2 at 2.74 and 4 at 2.97 Å) and 3 Eu (1 at 3.07 and 2 at 3.35 Å)", "Au3": "5 In at 2.78 to 2.90 Å and 4 Eu (2 at 3.25 and 2 at 3.39 Å)", "In1": "3 Au at 2.68 Å and 6 Eu at 3.50 Å", "In2 and In3": "4 Au at 2.74 to 2.90 Å, 4 In at 3.14 to 3.28 Å and 4 Eu at 3.37 to 3.79 Å [distorted cuboctahedron]", "In4": "4 Au (1 at 2.78, 1 at 2.82 and 2 at 2.97 Å), 3 In (2 at 3.14 and 1 at 3.19 Å) and 5 Eu (2 at 3.45, 2 at 3.79 and 1 at 3.82 Å) [distorted cuboctahedron]"}, "lowest_mixture_of_other_formulas": [{"formula": "Eu2Au3In5", "space_group": "Cmc2_1", "share_of_atoms": 0.556, "formation_energy_eV_per_atom": -0.616, "structure_is_by_analogy": true}, {"formula": "Eu3Au4In4", "space_group": "Immm", "share_of_atoms": 0.306, "formation_energy_eV_per_atom": -0.713, "structure_is_by_analogy": true}, {"formula": "EuAu2In2", "space_group": "Pnma", "share_of_atoms": 0.139, "formation_energy_eV_per_atom": -0.636, "structure_is_by_analogy": true}], "energy_above_that_mixture_meV_per_atom": -8}, "measured": ["Measured at an unlisted temperature: a = 14.897 Å and c = 4.549 Å (Hoffmann et al., Journal of Solid State Chemistry, 1999; COD 1510494). The relaxed volume is 0.7% larger. In the measured cell, the relaxed fractional coordinates put every atom within 0.04 Å of its measured place.", "Measured: volume 24.29 Å³/atom (diffraction)."], "notes_on_the_results": {"notes": ["The relaxed crystal is itself among the listed phases, and the Materials Project or the COD lists a sample in its space group.", "The magnetic order is undecided, since the lowest states are too close to rank with confidence.", "Spin–orbit coupling's change in the states at the Fermi level is so large that it may come from a sharp peak in the density of states, and is then unreliable."]}, "run_times": {"relaxation_and_ground_state": ["The learned potential PET-OMat, first guess at the structure, which DFT may not use (36 atoms): 6 s on 4 vCPUs (AMD EPYC).", "Our DFT code, r²SCAN single point, 40 runs (spin-polarised): from 18 s (36 atoms, 20 k-points) to 22 min (72 atoms, 96 k-points) on 16 vCPUs, summing to 1.9 h.", "Our DFT code, r²SCAN relaxation (36 atoms, 81 k-points, spin-polarised, 5 steps): 5.8 min on 16 vCPUs (Intel Xeon).", "Our DFT code, r²SCAN single point with band energies (72 atoms, 96 k-points, bands at 99 k-points, spin-polarised): 78 min on 16 vCPUs (Intel Xeon).", "Our DFT code, r²SCAN single point with density of states (72 atoms, 16 k-points, 128-point k-mesh for the density of states, spin-polarised): 15 min on 16 vCPUs (Intel Xeon).", "Our DFT code, r²SCAN+SOC single point with density of states (72 atoms, 16 k-points, 128-point k-mesh for the density of states): 77 min on 16 vCPUs (Intel Xeon).", "Together these used 78 vCPU-hours."]}}